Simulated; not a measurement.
{"material": "amorphous SiO₂/largely crystalline HfO₂ with an oxide layer of 75% Zr and 25% Ca", "family": "dipole layers between amorphous silica and largely crystalline hafnia", "design": {"dopant": "Zr", "codopant": "Ca", "share": 25}, "added_cations_1e14_per_cm2": {"Ca": 1.81, "Zr": 5.44}, "method": "Learned potentials made this structure. NEP89 quenched the two films, and PET-MAD relaxed them, and then, with every mass set to 25 u, melted the middle of the stack at 5000 K, held it at 3200 K for 4.5 ps, cooled it to 1400 K in 9 ps and then to 100 K, and relaxed it. r²SCAN at 500 eV (PAW, Γ point, dipole correction) then relaxed it for up to 12 steps, towards 0.12 eV/Å. Atoms tagged 0 stayed where the potentials put them, and those tagged 2 moved as one body. The undoped stacks' and crystalline oxides' values were calculated beforehand in the DFT code, with the same PAW files. A threshold shift is the vacuum step of a blank, which is the same stack with a layer of HfO₂, less this stack's.", "check_against_measurements": "This method missed its check: for six elements, differences between mean shifts were 0.32 V off, where 0.25 was allowed and predicting no change gives 0.44. That supports a large change's direction, and not its size. The other quantities are unchecked. No measured shift was compared for Ca. No measured shift was compared for Zr.", "limits": "There is no silicon channel, gate metal or fixed charge, and the layer was put at the interface by hand. The potentials have no explicit long-range electrostatics. PET-MAD's energies favour large dipoles more than r²SCAN's do, so it probably exaggerates differences between layers. The slab's free faces can set its gap. The melt's height is fixed by an assumed volume for each oxide, which the added thickness mostly repeats.", "note": "This is one small glass. Its step scatters from glass to glass by 0.6 to 1.2 V, depending on the layer, so only the mean of many is a prediction. A state's shares are as the DFT code divides it among the atoms, and another division would give other shares.", "zero_of_the_shifts": "The blank only adds HfO₂ to HfO₂, which should shift nothing, yet its vacuum step lies 0.26 ± 0.05 V from that of the stack with no layer, for an unknown cause. So the zero of these shifts is unsure by about that much, and those from the blank were mostly more negative than the measured ones.", "threshold_shift_of_all_cells_V": {"mean": -0.308, "standard_error": 0.065, "cells": 126, "mean_from_the_stack_with_no_layer": -0.053}, "r2SCAN": {"vacuum_step_hafnia_less_silica_eV": -1.325, "slab_gap_eV": 4.344, "highest_filled_state_shares": {"O": 0.94, "Si": 0.0, "Hf": 0.04, "Zr": 0.01, "Ca": 0.0}, "lowest_empty_state_shares": {"O": 0.39, "Si": 0.0, "Hf": 0.57, "Zr": 0.03, "Ca": 0.0}, "threshold_shift_V": 0.591, "largest_force_left_eV_per_angstrom": 0.438, "dopants": {"Ca": {"effective_coordination_number": 5.17, "oxygen_bond_angstrom": 2.414, "share_of_its_oxygens_on_Si": 0.36, "share_of_its_oxygens_on_Hf": 0.82}, "Zr": {"effective_coordination_number": 5.34, "oxygen_bond_angstrom": 2.096, "share_of_its_oxygens_on_Si": 0.45, "share_of_its_oxygens_on_Hf": 0.65}}, "Si_O_Si_bridges": 39, "oxygens_on_one_Si": 18, "O_O_bonds": 0}, "structure_from_the_learned_potentials": {"cell_angstrom": [10.5, 10.5, 29.0], "elements": "O O Si O O O O O O O Si O O O Si Si O O Si Si O O Si Si O O Si O Si Si O Si Si Si Si Si O Si Si O Si O Si O O O O O Si O O O O O O Si O O O O O O O Si O O Si O O O O O O Hf Hf Hf O O O Hf O O O O O Hf O O O Hf Hf Hf O O O Hf O O O O O Hf O O O O O O O Hf O O O O Hf O Hf O O Hf Hf O O O Hf O O O O O Hf O Hf Hf Hf Hf O Hf O O O Hf O Hf Zr O Zr O O Ca O O Zr O Zr O O O O O Zr Ca O Zr O O", "tags": "1010001011010010111101101000001110001111111110101111000010000010000101112211222121112211111212222121121221212212111112122111222222211112111222211111111111111111111111", "positions_angstrom": [[8.434, 8.754, 10.042], [10.096, 2.97, 6.098], [1.182, 9.622, 11.222], [10.276, 7.886, 8.222], [8.275, 9.634, 7.578], [0.673, 5.413, 7.34], [8.667, 5.516, 10.029], [6.567, 9.819, 5.433], [0.727, 5.896, 9.674], [1.078, 0.547, 11.993], [7.968, 6.648, 6.447], [6.148, 6.114, 13.456], [10.433, 0.871, 7.643], [6.603, 4.826, 8.44], [6.327, 6.976, 12.102], [10.237, 1.318, 6.088], [7.231, 1.563, 12.427], [4.667, 3.005, 17.757], [4.854, 2.251, 16.3], [2.411, 1.419, 12.453], [8.426, 7.992, 5.592], [8.173, 0.068, 16.633], [6.984, 3.147, 12.461], [3.906, 7.888, 7.997], [2.929, 6.534, 11.146], [9.047, 0.356, 5.464], [1.273, 0.52, 8.474], [5.052, 3.951, 6.618], [8.095, 9.594, 5.966], [8.754, 8.41, 8.53], [7.143, 3.682, 10.926], [3.7, 7.93, 11.047], [3.203, 2.436, 9.845], [2.573, 0.771, 5.934], [4.541, 2.48, 7.069], [5.128, 10.182, 6.099], [2.648, 9.056, 11.604], [7.801, 0.409, 13.373], [8.886, 8.616, 11.572], [7.943, 7.455, 12.278], [7.122, 5.004, 9.972], [5.457, 3.418, 12.903], [1.801, 6.226, 14.468], [2.954, 3.896, 10.454], [3.435, 1.477, 11.171], [2.347, 10.496, 7.37], [7.985, 3.732, 13.646], [4.578, 6.407, 7.849], [10.025, 4.668, 9.806], [2.024, 2.899, 13.046], [6.238, 6.126, 10.728], [0.108, 3.983, 11.116], [7.896, 7.128, 8.017], [5.435, 1.147, 6.78], [3.135, 2.264, 6.273], [9.962, 4.317, 7.061], [8.55, 9.938, 12.355], [4.354, 2.448, 8.675], [2.32, 7.533, 7.759], [6.473, 6.124, 6.09], [8.878, 5.3, 6.337], [1.109, 0.936, 5.253], [4.075, 8.385, 9.521], [0.96, 6.769, 8.234], [9.624, 3.639, 8.507], [4.681, 8.892, 6.984], [5.628, 5.337, 7.241], [1.842, 1.878, 9.14], [3.78, 10.468, 5.175], [0.017, 8.529, 11.638], [6.7, 10.195, 14.278], [1.029, 9.908, 9.624], [5.731, 5.914, 21.815], [6.986, 2.412, 23.396], [4.752, 4.763, 14.111], [5.631, 2.324, 19.62], [8.454, 5.916, 22.002], [5.732, 2.413, 21.814], [5.694, 0.663, 23.771], [5.014, 7.347, 16.655], [5.692, 7.669, 23.771], [6.873, 3.971, 19.412], [1.214, 0.155, 15.752], [8.858, 2.494, 17.733], [0.439, 4.165, 23.763], [9.57, 7.664, 22.289], [1.716, 7.596, 19.588], [6.272, 0.856, 18.103], [6.891, 8.06, 16.509], [3.235, 8.616, 18.848], [8.47, 2.795, 15.484], [6.988, 9.411, 23.396], [7.196, 0.95, 20.244], [3.206, 2.415, 22.01], [5.734, 9.41, 21.813], [9.569, 4.164, 22.288], [0.44, 0.664, 23.764], [7.184, 6.33, 18.557], [8.456, 9.414, 22.002], [4.498, 4.085, 20.206], [9.784, 6.129, 18.036], [4.318, 7.667, 22.301], [1.986, 7.854, 14.456], [8.136, 7.663, 23.819], [2.881, 4.165, 23.823], [7.758, 9.151, 19.014], [5.693, 4.167, 23.771], [4.775, 8.738, 15.2], [8.133, 4.164, 23.815], [1.731, 9.413, 23.396], [9.793, 4.252, 19.979], [0.439, 7.664, 23.764], [9.372, 7.966, 15.692], [6.39, 2.181, 15.759], [5.578, 5.741, 19.693], [2.086, 10.176, 19.148], [8.38, 0.681, 18.616], [0.482, 5.908, 21.807], [5.126, 9.059, 18.032], [1.732, 5.912, 23.395], [6.988, 5.914, 23.396], [9.737, 7.648, 20.177], [4.517, 0.648, 20.179], [4.21, 6.16, 18.262], [9.569, 0.665, 22.29], [3.204, 9.417, 22.01], [2.88, 0.665, 23.825], [3.204, 5.916, 22.009], [0.479, 2.412, 21.808], [8.135, 0.663, 23.818], [4.32, 0.665, 22.302], [9.935, 0.643, 20.002], [8.516, 7.751, 17.712], [0.38, 9.327, 19.7], [6.003, 9.743, 19.767], [4.32, 4.167, 22.299], [4.744, 7.8, 20.201], [3.066, 4.508, 17.318], [2.025, 5.535, 15.931], [0.481, 9.41, 21.808], [8.452, 2.414, 22.002], [1.733, 2.414, 23.395], [2.878, 7.665, 23.824], [0.498, 5.952, 19.671], [6.154, 10.176, 16.201], [8.288, 4.634, 16.239], [1.739, 2.183, 15.25], [1.877, 4.7, 18.93], [10.018, 9.38, 17.836], [8.803, 5.949, 14.285], [3.029, 5.52, 13.54], [0.545, 5.767, 13.559], [8.471, 4.495, 18.301], [2.891, 0.656, 13.828], [9.832, 9.858, 15.74], [4.938, 5.501, 15.942], [8.994, 0.878, 14.401], [2.981, 8.282, 16.926], [1.965, 2.77, 17.152], [5.098, 8.033, 11.929], [2.922, 9.464, 15.147], [1.01, 2.498, 19.399], [10.445, 2.867, 15.248], [1.83, 4.908, 11.722], [4.271, 0.716, 16.186], [3.844, 3.205, 15.367]]}, "structure_after_r2SCAN": {"cell_angstrom": [10.5, 10.5, 29.0], "elements": "O O Si O O O O O O O Si O O O Si Si O O Si Si O O Si Si O O Si O Si Si O Si Si Si Si Si O Si Si O Si O Si O O O O O Si O O O O O O Si O O O O O O O Si O O Si O O O O O O Hf Hf Hf O O O Hf O O O O O Hf O O O Hf Hf Hf O O O Hf O O O O O Hf O O O O O O O Hf O O O O Hf O Hf O O Hf Hf O O O Hf O O O O O Hf O Hf Hf Hf Hf O Hf O O O Hf O Hf Zr O Zr O O Ca O O Zr O Zr O O O O O Zr Ca O Zr O O", "tags": "1010001011010010111101101000001110001111111110101111000010000010000101112211222121112211111212222121121221212212111112122111222222211112111222211111111111111111111111", "positions_angstrom": [[8.471, 8.82, 10.02], [10.096, 2.97, 6.098], [1.19, 9.776, 11.255], [10.276, 7.886, 8.222], [8.275, 9.634, 7.578], [0.673, 5.413, 7.34], [8.706, 5.596, 9.973], [6.567, 9.819, 5.433], [0.736, 5.907, 9.673], [1.115, 0.71, 12.006], [7.968, 6.648, 6.447], [6.232, 6.235, 13.307], [10.433, 0.871, 7.643], [6.603, 4.826, 8.44], [6.351, 7.158, 11.993], [10.237, 1.318, 6.088], [7.194, 1.81, 12.124], [4.624, 3.7, 17.726], [4.805, 2.84, 16.341], [2.428, 1.626, 12.452], [8.426, 7.992, 5.592], [8.133, 1.056, 16.462], [6.897, 3.356, 12.422], [3.906, 7.888, 7.997], [2.928, 6.657, 11.052], [9.047, 0.356, 5.464], [1.273, 0.52, 8.474], [5.052, 3.951, 6.618], [8.095, 9.594, 5.966], [8.754, 8.41, 8.53], [7.017, 3.996, 10.948], [3.691, 8.053, 11.01], [3.182, 2.504, 9.806], [2.573, 0.771, 5.934], [4.541, 2.48, 7.069], [5.128, 10.182, 6.099], [2.656, 9.183, 11.585], [7.691, 0.719, 13.188], [8.864, 8.784, 11.563], [7.98, 7.562, 12.227], [7.128, 5.211, 9.912], [5.403, 3.606, 12.978], [1.751, 6.469, 14.271], [2.906, 3.989, 10.341], [3.445, 1.636, 11.172], [2.347, 10.496, 7.37], [7.986, 3.859, 13.575], [4.578, 6.407, 7.849], [10.021, 4.679, 9.791], [2.006, 3.099, 13.04], [6.296, 6.449, 10.54], [0.088, 4.018, 11.116], [7.896, 7.128, 8.017], [5.435, 1.147, 6.78], [3.135, 2.264, 6.273], [9.962, 4.317, 7.061], [8.232, 10.043, 12.256], [4.354, 2.448, 8.675], [2.32, 7.533, 7.759], [6.473, 6.124, 6.09], [8.878, 5.3, 6.337], [1.109, 0.936, 5.253], [4.088, 8.475, 9.486], [0.96, 6.769, 8.234], [9.624, 3.639, 8.507], [4.681, 8.892, 6.984], [5.628, 5.337, 7.241], [1.836, 1.891, 9.122], [3.78, 10.468, 5.175], [-0.026, 8.78, 11.748], [6.517, 10.849, 14.206], [1.006, 9.95, 9.649], [5.625, 6.69, 21.695], [6.88, 3.188, 23.276], [4.729, 5.078, 14.08], [5.579, 3.053, 19.546], [8.348, 6.692, 21.881], [5.625, 3.189, 21.694], [5.588, 1.439, 23.651], [5.221, 7.841, 16.633], [5.586, 8.445, 23.65], [6.798, 4.767, 19.307], [1.389, 0.42, 15.733], [8.863, 3.177, 17.856], [0.333, 4.941, 23.642], [9.464, 8.44, 22.169], [1.619, 8.236, 19.602], [6.166, 1.541, 18.018], [6.967, 8.905, 16.364], [3.15, 9.001, 18.594], [8.413, 3.039, 15.477], [6.882, 10.187, 23.276], [7.09, 1.655, 20.157], [3.1, 3.191, 21.89], [5.628, 10.186, 21.693], [9.462, 4.94, 22.168], [0.334, 1.44, 23.643], [6.868, 7.059, 18.099], [8.35, 10.19, 21.882], [4.407, 4.84, 20.091], [9.604, 6.799, 17.905], [4.212, 8.443, 22.18], [1.966, 8.075, 14.177], [8.029, 8.439, 23.699], [2.774, 4.941, 23.702], [7.553, 9.85, 18.901], [5.586, 4.943, 23.651], [4.81, 9.218, 15.168], [8.027, 4.94, 23.695], [1.624, 10.189, 23.276], [9.625, 5.023, 19.894], [0.332, 8.44, 23.643], [9.452, 8.784, 15.771], [6.299, 2.857, 15.724], [5.501, 6.443, 19.586], [2.1, 10.652, 18.844], [8.308, 1.324, 18.576], [0.376, 6.684, 21.686], [5.007, 9.684, 17.864], [1.626, 6.688, 23.275], [6.881, 6.69, 23.276], [9.611, 8.418, 19.975], [4.404, 1.459, 20.074], [4.107, 6.802, 18.179], [9.463, 1.441, 22.17], [3.097, 10.193, 21.89], [2.773, 1.441, 23.705], [3.098, 6.692, 21.889], [0.372, 3.188, 21.688], [8.029, 1.439, 23.698], [4.214, 1.441, 22.182], [9.888, 1.357, 19.944], [8.491, 8.519, 17.638], [0.403, 10.059, 19.604], [5.792, 10.477, 19.614], [4.214, 4.943, 22.179], [4.648, 8.522, 20.068], [2.955, 5.087, 17.255], [1.873, 5.899, 15.78], [0.374, 10.186, 21.688], [8.346, 3.19, 21.882], [1.626, 3.19, 23.274], [2.772, 8.441, 23.704], [0.33, 6.674, 19.557], [6.057, 10.811, 16.127], [8.356, 4.992, 16.026], [1.894, 2.425, 15.336], [1.678, 5.415, 18.766], [9.825, 10.266, 17.847], [8.749, 5.999, 13.954], [2.999, 5.716, 13.428], [0.508, 5.949, 13.376], [8.359, 5.152, 18.094], [2.984, 0.912, 13.797], [9.875, 10.639, 15.683], [4.901, 6.07, 15.806], [8.964, 1.177, 14.089], [2.947, 8.552, 16.709], [1.972, 3.286, 17.171], [5.079, 8.172, 11.917], [2.89, 9.629, 14.95], [0.702, 3.281, 19.252], [10.43, 2.67, 15.463], [1.822, 5.011, 11.63], [4.18, 1.346, 16.184], [3.76, 3.727, 15.376]]}, "run_times": ["melt and quench of 2 cells with the learned potential PET-MAD, 64 runs (166 atoms): 1,982 to 6,646 s each on 4 vCPUs (AMD EPYC, Intel Xeon).", "r²SCAN relaxation, 126 runs (166 atoms): 110 to 870 s each on 16 vCPUs (AMD EPYC, Intel Xeon).", "HSE06 single point, 4 runs (166 atoms): 451 to 991 s each on 16 vCPUs (AMD EPYC, Intel Xeon)."]}